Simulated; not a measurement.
{"formula": "Pt2O3", "space_group": "Cmmm", "property": "orbital make-up of the electronic states", "method": {"name": "r²SCAN, with Löwdin's projections of the states", "program": "our DFT code", "known_error": "In our tests on 61 crystals, our DFT code and VASP agreed within 0.05 eV on a centre and 1 point on a share nine times in ten, but another choice of orbitals often changes a share by 10 to 60% of itself, and typically moves a centre by 0.1 eV, or by 0.3 for an early metal's d and 0.7 for a metal's p."}, "notes": ["Our DFT code projects the states on free atoms' orbitals, made orthogonal by Löwdin's method, and our own script averages over energy, so counts and shares are approximate.", "A shell's centre is the mean energy of the middle 80% of its filled states, over all its element's atoms, and its marks are the means around their 10% and 90% points. Its count includes its share of the bonds, so a formally empty shell has one too.", "What a shell has below the lowest energy that is counted, as in the 2s bands of N, O and F, is left out, so its count can be short.", "Energies are from the Fermi level, and states are counted down to −12 eV. A shell may have gaps between its marks, so its centre is a mean and needn't be a level. Weight in a distant band can pull a mark far out, and the centre too.", "Densities of states are of both spins, and are converged to about 5%, except beside narrow peaks and in dips. Those at the Fermi level are averaged over about 0.1 eV, so beside a steep edge they take in its tail.", "The rest of the states lies in shells that aren't named, such as most elements' outer s, or in no orbital, as between the atoms. Most metals' empty p shells aren't projected on, so their neighbours' counts and shares take in part of that weight.", "These states are calculated without spin–orbit coupling, which would split Pt 5d."], "values": {"filled_shells": {"Pt 5d": {"electrons_per_atom": 8.0, "centre_eV": -3.57, "lower_mark_eV": -7.8, "upper_mark_eV": -1.1}, "O 2p": {"electrons_per_atom": 4.8, "centre_eV": -5.73, "lower_mark_eV": -8.3, "upper_mark_eV": -1.8}}, "states_at_the_fermi_level_per_eV_per_atom": 0.34, "mean_states_per_eV_per_atom_in_ranges_from_the_fermi_level": {"−1.5 to 0 eV": 0.47, "−0.3 to 0 eV": 0.48, "0 to 0.3 eV": 0.23, "0 to 1.5 eV": 0.33}, "shares_at_the_fermi_level_percent": {"Pt 5d": 62, "O 2p": 28, "the rest": 10}, "states_at_the_fermi_level_per_eV_per_atom_of_its_element": {"Pt 5d": 0.52, "O 2p": 0.16}}, "structure": {"cell": {"a": 7.483, "b": 10.132, "c": 3.111}, "sites": [["Pt", "2a", 0, 0, 0], ["Pt", "2b", 0.5, 0, 0], ["Pt", "4f", 0.25, 0.25, 0.5], ["O", "4j", 0, 0.1371, 0.5], ["O", "8p", 0.1944, 0.3687, 0]], "relaxed_in": "r²SCAN", "starting_structure": "a calculated one from the Alexandria database"}, "ground_state": {"method": "r²SCAN", "program": "our DFT code", "energy_above_hull_meV_per_atom": 124, "magnetic_order": "none"}, "notes_on_the_results": {"notes": ["Within 1.5 eV of the Fermi level the density of states, per eV and atom and averaged over about 0.1 eV, is highest (0.85) at −1.10 eV. Within 1.5 eV of the Fermi level it is lowest (0.15) at −0.65 eV."]}, "run_times": {"this_property": ["Our DFT code, r²SCAN single point with density of states (10 atoms, 396 k-points, 2,541-point k-mesh for the density of states): 14 s on 16 vCPUs (AMD EPYC)."]}}